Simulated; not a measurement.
{"formula": "Bi(SO4)F", "space_group": "Pnma", "property": "effective masses", "method": {"name": "r²SCAN without spin–orbit coupling or phonons, as the bare bands' conductivity masses, averaged over each edge's carriers at 300 K", "program": "The DFT code and BoltzTraP2 26.3.1", "known_error": "Without spin–orbit coupling, masses in compounds of Tl, Pb, Bi, Po or At can be far off, and in our tests on two lead chalcogenides were about four times the measured ones or more."}, "notes": ["A carrier's mass is the harmonic mean over directions.", "The distance to the next band is the least at one k-point, among the states within 0.1 eV of the edge.", "Spin–orbit coupling on its heavy atoms can change the masses markedly.", "Coordinates of k are in the reciprocal axes of the conventional cell.", "The remaining notes are on the crystal's structure and ground state.", "With spin–orbit coupling a gap in r²SCAN is usually too narrow, so it needn't be nearer the real one than the gap without."], "caution": "The crystal's structure or ground state is in some doubt; see the notes after the results.", "structure": {"cell": {"a": 8.633, "b": 7.091, "c": 6.587}, "sites": [["Bi", "4c", 0.0591, 0.25, 0.1649], ["S", "4c", 0.4103, 0.25, 0.8173], ["O", "4c", 0.0216, 0.25, 0.5133], ["O", "4c", 0.25, 0.25, 0.8844], ["O", "8d", 0.058, 0.5841, 0.1832], ["F", "4c", 0.2913, 0.25, 0.3046]], "relaxed_in": "r²SCAN", "starting_structure": "a guess, made by putting other elements into another crystal's structure, and relaxing or resizing it with learned potentials"}, "values": {"electron_mass_mₑ": 1.3, "electron_masses_by_direction_mₑ": {"along b": 0.91, "along c": 1.1, "along a": 3.6}, "electron_density_of_states_mass_mₑ": 4.5, "effective_density_of_conduction_states_at_300_K_per_cm3": 2.4e+20, "conduction_bottom_at": "near k = (0.21, 0.44, 0.47)", "distance_to_the_next_conduction_band_eV": 0.0, "hole_mass_mₑ": 0.9, "hole_masses_by_direction_mₑ": {"along a": 0.6, "along b": 0.76, "along c": 2.9}, "hole_density_of_states_mass_mₑ": 1.7, "effective_density_of_valence_states_at_300_K_per_cm3": 5.4e+19, "valence_top_at": "near k = (0, 0.48, 0)", "distance_to_the_next_valence_band_eV": 0.0}, "ground_state": {"method": "r²SCAN", "program": "dft", "energy_above_hull_meV_per_atom": 4, "magnetic_order": "none"}, "notes_on_the_results": {"notes": ["Two bands meet at the conduction bottom, to within 5 meV.", "The remaining notes are on the crystal's structure and ground state.", "Learned potentials relaxed some other structures of this formula and put them higher, and DFT didn't calculate them, so one may still be lower.", "Without spin–orbit coupling, a wide gap in r²SCAN of an oxide of Bi is typically within about 10% of the measured edge of absorption."]}, "run_times": {"this_property": ["r²SCAN single point with band energies, 6 runs (28 atoms, 24 k-points): from 10 s (bands at 36 k-points) to 34 s (bands at 320 k-points) on 16 vCPUs (AMD EPYC), summing to 2.4 min.", "r²SCAN single point with band energies (28 atoms, 24 k-points, bands at 2 k-points): 13 s on 4 vCPUs (AMD EPYC).", "BoltzTraP2, band interpolation and Boltzmann transport (28 atoms, 10 bands, 701 irreducible k-points): 28 s on 4 vCPUs (AMD EPYC).", "Together these used 42 vCPU-minutes."]}}